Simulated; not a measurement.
{"fragment": "BC", "formula": "BC", "face": "Ir(211)", "about": "Part of a survey of atoms and small clusters of C, B, Si and P, some with N or O, which a precursor or co-reactant might leave in the thermal atomic layer deposition of Ir on itself. The slab was cut from the crystal at rev-vdW-DF2's lattice (a = 3.859 Å), and is 8.5 Å thick, with its lowest 50% of atoms held. It has (111) terraces three atoms wide, between (100) steps. In rev-vdW-DF2's tests of this slab with Cl, CO and an adatom, a finer k-mesh than the energies' moved an energy of adsorption by up to 0.008 eV (0.4%), a wider cell (where the site was the same) by 0.009 eV (0.5%), and more held layers by 0.02 eV (1.2%), where the percentages are of those energies' mean size.", "method": "Plane-wave PAW DFT. rev-vdW-DF2 made the structures and vibrations, from starts that learned potentials proposed, and r²SCAN+rVV10, optB88-vdW and RPBE are single points on those structures. optB88-vdW is close kin to rev-vdW-DF2, so their agreement shows little, and RPBE has no dispersion, so it binds large fragments too weakly. A star marks what is adsorbed. Each fragment is alone in its cell on a clean face, where a film that grows is crowded and rough. Energies are electronic, with no zero-point energy unless they say so. The slab is Ir72, with its lowest 36 atoms held, in a cell of 1.09 nm² by 22.5 Å, with a dipole correction. Its k-mesh is 2×2 shifted for structures and 3×3 shifted for energies, which are extrapolated from a Gaussian smearing of 0.2 eV. Each energy had a search for lower electronic states. rev-vdW-DF2's also tested for a magnet, and the other methods have spin only where it found one. Free molecules and solids were relaxed in rev-vdW-DF2 too, in cells and meshes of their own, and each method has one cutoff for them and the slab. Atoms count as bonded within 1.22 times the sum of their covalent radii plus 0.1 Å, and hollows of different stacking aren't told apart. Wavenumbers are with the slab held still, so by the reduced mass the stretch of a bond to one of its atoms is too low, by up to about half where that atom is much the lighter.", "search": "The learned potential PET-MAD relaxed 40 starts, which were made by docking it at random sites. It then tried 16 changes to the lowest. Another learned potential relaxed 48 more starts. DFT relaxed 3 of the proposed structures.", "known_errors": ["Against 9 binding energies of H, O and small molecules on Ru, Rh and Ir, derived from measurements, the mean absolute error was 0.33 eV (29% of the mean size) in rev-vdW-DF2, 0.49 (43%) in r²SCAN+rVV10, 0.33 (29%) in optB88-vdW and 0.29 (25%) in RPBE. In rev-vdW-DF2, all of them were too strong. RPBE's error is mostly that of NH₃ and two alkanes, which it binds too weakly or not at all. In rev-vdW-DF2, 7 differences between them of over 0.2 eV (0.61 on average) were 25% off, and 100% had the right sign. So rev-vdW-DF2 missed our pass mark (0.2 eV and 25%, with differences under 50% off and 85% right in sign). Trends between faces are barely tested. No measured case had a halogen, a precursor or a large ligand, or was on Mo or a compound.", "No measured case had B, Si, P, a bare cluster or a C–C scission, and the error in an energy of formation grows with each atom.", "A random 75 early fragments were searched again, about three times as hard and from another seed. In rev-vdW-DF2 that found a state over 0.1 eV lower (3% of a mean formation energy) in 6 of them, by at most 0.8 eV. The larger ones among them had had about 50 to 65 starts on PET-MAD, where later ones have 112."], "formation_energy_eV": {"reaction": "BH3(g) + CH4(g) → BC* + 3.5 H2(g)", "rev-vdW-DF2": -0.65, "r²SCAN+rVV10": -0.71, "optB88-vdW": -0.41, "RPBE": -0.02, "range": "0.69 eV, 154% of their mean size (0.30 eV without RPBE)", "signs": "too near zero to tell"}, "in_rev-vdW-DF2": {"bonded": "B to 3 Ir; C to 2 Ir", "bonds_to_the_slab_Å": {"B1–Ir(s)": [2.04, 2.21, 2.21], "C2–Ir(s)": [1.97, 1.97]}, "own_bonds_Å": {"B1–C2": 1.52}, "bader_charge_e": -0.14, "bader_charges_e": {"B1": 0.86, "C2": -1.0}, "work_function_eV": {"clean": 5.53, "with_it": 5.59}, "d_band_centre_of_the_bonded_atoms_when_clean_eV": -2.1, "largest_move_of_a_slab_atom_Å": 0.13, "wavenumbers_cm-1": "294 306 431 449 633 1081", "poses_and_their_eV_above_it_on_the_structures_mesh": [["B to 3 Ir; C to 2 Ir", 0.0], ["B to 4 Ir; C to 3 Ir", 0.02]], "structure_Å": "B1 0.00 0.00 0.28; C2 -0.91 -1.12 0.77; Ir(s) -1.32 0.60 -1.39; Ir(s) 0.85 -1.17 -1.39; Ir(s) 1.16 1.42 -0.59; Ir(s) -0.62 -2.94 0.07; Ir(s) -2.75 -1.20 0.07"}, "run_times": ["a search for a fragment's poses with the learned potential PET-MAD (74 atoms): 104 s on 16 vCPUs (AMD EPYC).", "relaxations with a learned potential, and not DFT (74 atoms): 3 s on one shared H100.", "rev-vdW-DF2 relaxation of a slab, 4 runs (72 to 74 atoms): 37 to 221 s each on 16 vCPUs (AMD EPYC, Intel Xeon).", "rev-vdW-DF2 single point on a slab, with a search for lower electronic states, 4 runs (72 to 74 atoms): 26 to 980 s each on 16 vCPUs (AMD EPYC, Intel Xeon).", "r²SCAN+rVV10 single point on a slab, with a search for lower electronic states, 2 runs (72 to 74 atoms): 165 to 173 s each on 16 vCPUs (AMD EPYC).", "optB88-vdW single point on a slab, with a search for lower electronic states, 2 runs (72 to 74 atoms): 40 to 260 s each on 16 vCPUs (AMD EPYC, Intel Xeon).", "RPBE single point on a slab, with a search for lower electronic states, 2 runs (72 to 74 atoms): 47 to 87 s each on 16 vCPUs (AMD EPYC, Intel Xeon).", "rev-vdW-DF2 force constants of an adsorbate by finite differences in the DFT code (74 atoms): 232 s on 16 vCPUs (AMD EPYC)."]}